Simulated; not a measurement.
{"material": "P6/mmm YCu₅(10-10) on P6₃/mmc Ru(10-11)", "family": "joints between two conductors", "design": {"substrate": "Ru", "film": "YCu5", "fit": 1}, "method": "One abrupt interface between two stoichiometric slabs in vacuum, at 0 K, with the film strained to the substrate. Indices are on the axes of each space group's standard setting. Each crystal was relaxed beforehand in r²SCAN+rVV10 in VASP. The learned potential PET-MAD ranked its faces and endings, and with D3 chose the arrangement, and but for magnetic metals and some other magnets set the film's thinning and inner displacements and each slab's far face, which DFT holds as they are. r²SCAN+rVV10 in our DFT code (PAW, 480 eV, dipole correction) relaxed up to 6 Å on each side of the interface, and the same atoms of each slab alone, for up to three pairs of endings. The values are those of the pair with the highest work of separation less the cost of its two cuts, which is the potential's less what the bare slabs gain in DFT.", "check_against_measurements": {"summary": "The works were compared with published values for 30 pairs. The 6 pairs of solid elements, whose values rest on estimated surface energies, were 0.27 J/m² off (root mean square), but the 24 of a metal on a carbide, nitride or boride, mostly measured as liquid drops and then raised by 28% (the median by which the solid metals' calculated surface energies exceed their liquids' measured surface tensions), were 1.3 J/m² too high on average, and their differences hardly beat predicting none (1.15 against 1.26 J/m²). The work functions of 41 faces, nearly all of elements, were 0.31 eV off, and 0.11 eV too low on average. Works between other compounds, and the distance, are unchecked. About a fifth of the library was added after this comparison: most of its magnets, ordered alloys and semimetals, every crystal of over 24 atoms, and those with Pr, Nd or a noble gas.", "properties": {"work of separation": {"bar": "missed, with an error in a change of 1.18 J/m², against a bar of 0.45 and 1.44 for predicting no change", "least_change_taken_as_resolved": "1.45 J/m²"}, "contact potential": {"bar": "missed, with an error in a change of 0.41 eV, against a bar of 0.30 and 0.82 for predicting no change", "least_change_taken_as_resolved": "0.45 eV"}}}, "warnings": ["Nothing tests how far the two crystals would react in time, or whether this interface could be grown. Other faces, endings or oxygen contents can give very different values."], "substrate": {"formula": "Ru", "space_group": "P6_3/mmc", "lattice_lengths_A": [2.699, 2.699, 4.267], "face": "(10-11)", "cells_in_the_ending": 1, "outer_planes_before_relaxing": "Ru, Ru at 0.3 Å, Ru at 2.1 Å, Ru at 2.4 Å", "bare_work_function_eV": 5.04}, "film": {"formula": "YCu5", "space_group": "P6/mmm", "lattice_lengths_A": [4.995, 4.995, 4.01], "face": "(10-10)", "cells_in_the_ending": 1, "outer_planes_before_relaxing": "YCu, Cu at 1.4 Å, Cu₂ at 2.2 Å, Cu at 2.9 Å", "on_the_relaxed_bare_face": "each element's outermost atom lies at a depth of 0.0 Å for Y and 0.0 Å for Cu", "note": "The lattice lengths are the unstrained crystal's, and the bare levels the strained film's.", "bare_work_function_eV": 3.41}, "fit": "2 cells of YCu₅(10-10) on 3 of Ru(10-11), with [1-21-3] along [1-10-1], in 39.4 Å² and 72 atoms; the film is strained by +1.0% and −2.6% in the plane and +1.1% along its normal", "values": {"work_of_separation_J_per_m2": 3.94, "shortest_distance_across_A": 2.43, "contact_potential_eV": -1.63}, "standard_errors": {}, "definitions": {"work_of_separation_J_per_m2": "The energy to part the interface into two relaxed slabs, with the film still strained.", "shortest_distance_across_A": "The shortest distance between an atom of the substrate and one of the film.", "contact_potential_eV": "The film's work function less the substrate's, on the bare faces that join."}, "search": ["the learned potential PET-MAD, with D3's dispersion, relaxed 32 placings of 2 pairs of endings, and has a work of separation of 4.21 J/m² for this one", "Ru ends, before relaxing and in one cell of its face, in Ru, Ru at 0.3 Å, Ru at 2.1 Å, Ru at 2.4 Å", "YCu₅ ends, before relaxing and in one cell of its face, in YCu, Cu at 1.4 Å, Cu₂ at 2.2 Å, Cu at 2.9 Å"], "other_endings": ["in the same DFT with YCu₅ ending in Cu, Cu₂ at 0.7 Å, Cu at 1.4 Å, YCu at 2.9 Å, which ranks 0.27 J/m² behind: contact potential −0.65 eV and work of separation 3.67 J/m², with a bare work function of 4.39 eV for YCu₅ and Cu–Ru nearest across (its joined cell's furthest atom, of Cu, moved 0.43 Å)"], "bonding": "shortest distance across 2.43 Å (Cu–Ru, the film's atom first); contacts within 1.17 times their covalent radii and 0.7 Å of both atoms' shortest: Cu–Ru 15.2 per nm² at 2.43–2.89 Å, Y–Ru 15.2 per nm² at 2.76–3.14 Å", "structure": {"cell_A": [[-4.049, -4.865, 0.0], [4.049, -4.865, 0.0], [0.0, 0.0, 38.4]], "symbols": "Ru Ru Ru Ru Ru Ru Ru Ru Ru Ru Ru Ru Ru Ru Ru Ru Ru Ru Ru Ru Ru Ru Ru Ru Ru Ru Ru Ru Ru Ru Ru Ru Ru Ru Ru Ru Cu Cu Cu Cu Y Cu Cu Cu Cu Cu Y Cu Cu Cu Cu Cu Y Cu Cu Cu Cu Cu Y Cu Cu Cu Cu Cu Y Cu Cu Cu Cu Cu Y Cu", "substrate_atoms": 36, "positions_from_the_learned_potential_A": [[2.7, -5.04, 7.24], [-0.0, -2.39, 7.53], [-1.35, -3.95, 9.2], [2.7, -6.19, 9.5], [-0.0, -2.81, 11.25], [-0.0, -0.19, 11.59], [-1.35, -1.69, 13.3], [0.0, -3.94, 13.61], [-0.0, -0.53, 15.33], [-1.34, -2.81, 15.7], [0.05, -4.37, 17.36], [0.03, -1.66, 17.64], [-2.7, -5.04, 7.24], [-1.35, -7.26, 7.53], [1.35, -3.95, 9.2], [-2.7, -6.19, 9.5], [-1.35, -7.67, 11.25], [-1.35, -5.05, 11.59], [1.35, -1.69, 13.28], [2.7, -3.94, 13.61], [-1.35, -5.4, 15.33], [1.35, -2.8, 15.69], [2.66, -4.37, 17.36], [-1.37, -6.52, 17.64], [-0.0, -5.04, 7.24], [1.35, -7.26, 7.53], [-0.0, -8.81, 9.2], [-0.0, -6.19, 9.5], [1.35, -7.67, 11.25], [1.35, -5.05, 11.59], [-0.0, -6.55, 13.3], [-2.7, -3.94, 13.61], [1.35, -5.43, 15.31], [-0.01, -7.68, 15.71], [-2.7, -4.32, 17.44], [1.35, -6.61, 17.65], [-0.68, -3.14, 31.16], [1.34, -4.33, 30.48], [1.34, -6.82, 30.48], [-0.68, -5.57, 30.0], [-0.68, -3.14, 28.43], [1.35, -5.57, 28.39], [-0.68, -5.57, 26.92], [1.35, -6.79, 26.24], [1.35, -4.36, 26.24], [-0.68, -8.01, 25.53], [-0.69, -5.58, 24.08], [1.35, -3.14, 24.09], [-0.68, -3.14, 22.62], [1.35, -4.36, 21.95], [1.35, -6.78, 21.9], [-0.67, -5.61, 21.25], [-0.88, -3.22, 19.72], [1.34, -5.31, 19.72], [-0.68, -8.01, 31.16], [-2.71, -4.33, 30.48], [1.34, -1.96, 30.48], [3.37, -5.57, 30.0], [-0.68, -8.01, 28.43], [-2.7, -5.57, 28.39], [3.37, -5.57, 26.92], [1.35, -1.93, 26.24], [-2.7, -4.36, 26.24], [-0.68, -3.14, 25.53], [3.36, -5.58, 24.07], [1.35, -8.01, 24.07], [-0.68, -8.0, 22.62], [-2.71, -4.38, 21.92], [1.34, -1.94, 21.92], [3.36, -5.61, 21.23], [-0.47, -8.08, 19.72], [-2.7, -5.68, 19.74]], "relaxed_positions_A": [[2.7, -5.04, 7.24], [-0.0, -2.39, 7.53], [-1.35, -3.95, 9.2], [2.7, -6.19, 9.5], [-0.0, -2.81, 11.25], [-0.0, -0.19, 11.59], [-1.35, -1.68, 13.3], [-0.0, -3.94, 13.62], [-0.0, -0.53, 15.32], [-1.35, -2.82, 15.72], [0.04, -4.33, 17.35], [0.01, -1.62, 17.64], [-2.7, -5.04, 7.24], [-1.35, -7.26, 7.53], [1.35, -3.95, 9.2], [-2.7, -6.19, 9.5], [-1.35, -7.67, 11.25], [-1.35, -5.05, 11.59], [1.35, -1.69, 13.28], [2.7, -3.94, 13.62], [-1.35, -5.39, 15.32], [1.35, -2.78, 15.7], [2.66, -4.33, 17.35], [-1.37, -6.49, 17.64], [-0.0, -5.04, 7.24], [1.35, -7.26, 7.53], [-0.0, -8.81, 9.2], [-0.0, -6.19, 9.5], [1.35, -7.67, 11.25], [1.35, -5.05, 11.59], [-0.0, -6.55, 13.3], [-2.7, -3.93, 13.62], [1.35, -5.4, 15.3], [-0.0, -7.68, 15.72], [-2.7, -4.29, 17.43], [1.35, -6.57, 17.62], [-0.68, -3.14, 31.18], [1.34, -4.32, 30.5], [1.34, -6.82, 30.5], [-0.68, -5.57, 30.02], [-0.68, -3.14, 28.46], [1.34, -5.57, 28.41], [-0.68, -5.57, 26.94], [1.35, -6.79, 26.26], [1.35, -4.35, 26.27], [-0.68, -8.0, 25.55], [-0.68, -5.57, 24.1], [1.35, -3.14, 24.1], [-0.68, -3.14, 22.64], [1.35, -4.36, 21.96], [1.35, -6.78, 21.89], [-0.67, -5.6, 21.25], [-0.87, -3.2, 19.73], [1.35, -5.35, 19.72], [-0.68, -8.0, 31.18], [-2.71, -4.32, 30.5], [1.34, -1.95, 30.5], [3.37, -5.57, 30.02], [-0.68, -8.0, 28.46], [-2.7, -5.57, 28.41], [3.37, -5.57, 26.94], [1.35, -1.92, 26.26], [-2.7, -4.35, 26.27], [-0.68, -3.14, 25.55], [3.37, -5.57, 24.09], [1.35, -8.0, 24.09], [-0.67, -8.0, 22.64], [-2.7, -4.38, 21.93], [1.35, -1.94, 21.91], [3.37, -5.6, 21.24], [-0.49, -8.06, 19.73], [-2.7, -5.66, 19.73]], "largest_force_eV_per_A": 0.01}, "run_times": ["structure search with the learned potential PET-MAD and D3 (72 atoms): 188 s on 16 vCPUs (AMD EPYC).", "r²SCAN+rVV10 relaxation of a slab in our DFT code, 5 runs (36 to 72 atoms): 38 to 227 s each on 16 vCPUs (AMD EPYC).", "r²SCAN+rVV10 single point of a slab in our DFT code, 5 runs (36 to 72 atoms): 31 to 387 s each on 16 vCPUs (AMD EPYC, Intel Xeon)."]}